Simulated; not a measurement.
{"formula": "Tl2Ba2CaCu2O8", "space_group": "I4/mmm", "property": "sound speeds, the Debye temperature, and rough estimates of the thermal conductivity", "method": {"name": "Christoffel's equation for sound, starting from the crystal as relaxed in r²SCAN", "program": "VASP 6.6.1", "in_general": "The elastic constants, from strained cells in the ground state's own method, give the speeds and the Debye temperature. Cahill's model gives the conductivity of a glass, and Slack's formula a rough one for the crystal, with no scattering calculated and the anharmonicity guessed from Poisson's ratio. In our test on 51 measured crystals, with r²SCAN's elastic constants, Slack's was typically off by a factor of 2.6, either way. The ground state's own program gives the stresses. Our own scripts fit the elastic constants to them, and apply the published formulas.", "caveats": ["The ground state's runs didn't search the filling of the open d or f shell, so a state of lower energy, perhaps with a gap, may have been missed."]}, "structure": {"cell": {"a": 3.849, "c": 29.969}, "sites": [["Tl", "4e", 0, 0, 0.2878], ["Ba", "4e", 0, 0, 0.1164], ["Ca", "2a", 0, 0, 0], ["Cu", "4e", 0, 0, 0.4498], ["O", "4e", 0, 0, 0.2196], ["O", "4e", 0, 0, 0.3544], ["O", "8g", 0, 0.5, 0.0519]], "relaxed_in": "r²SCAN", "starting_structure": "a calculated one from the Materials Project"}, "values": {"longitudinal_sound_speed_of_a_polycrystal_in_km/s": null, "shear_sound_speed_of_a_polycrystal_in_km/s": null, "Debye_mean_of_the_sound_speeds_in_km/s": null, "highest_sound_speed_in_any_direction_in_km/s": null, "lowest_sound_speed_in_any_direction_in_km/s": null, "acoustic_impedance_of_a_polycrystal_in_MRayl": null, "Debye_temperature_from_the_elastic_constants_in_K": null, "least_lattice_thermal_conductivity_at_300_K_by_Cahill's_model_in_W/(m_K)": null, "lattice_thermal_conductivity_at_300_K_by_Slack's_formula_in_W/(m_K)": null}, "notes_on_the_results": {"notes": ["Sound, from the elastic constants by VASP's r²SCAN: not settled, since a strained cell's calculation failed."]}, "run_times": {"this_calculation": ["The learned potential PET-OMat, finite-difference Hessian to precondition DFT's relaxation (30 atoms): 12 s on 4 vCPUs (AMD EPYC).", "VASP, r²SCAN relaxation in a fixed cell for the elastic constants, unfinished (30 atoms, 9×9×9 k-mesh, spin-polarised): 10 h on 32 vCPUs (AMD EPYC).", "Together these used 320 vCPU-hours."]}}